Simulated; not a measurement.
{"material": "amorphous As₃₀Se₇₀", "nominal_atomic_percent": {"As": 30.0, "Se": 70.0}, "how_its_cells_were_made": "A learned potential (a NEP) cooled 6 melts of about 100 atoms (starting temperature 1200 K) at 0.7 K/ps, under 0.3 GPa, and another, PET-MAD, annealed them. VASP, in r²SCAN+rVV10 without spin, then relaxed each glass's atoms and volume at 0 K. The melts were cooled under a load, which was chosen to bring six trial glasses near their measured densities. So fast a quench leaves more disorder than a real glass has, and the composition may really crystallise or unmix.", "cell": "Number 6 of 6. One cell's values scatter about the glass's.", "atoms_in_the_cell": {"As": 30, "Se": 70}, "structure": {"method": "A learned potential's quench, last relaxed in r²SCAN+rVV10 by our DFT code.", "cubic_cell_side_angstrom": 14.332, "positions_angstrom": {"As": [[1.15, 3.96, 11.24], [1.66, 1.26, 3.69], [7.76, 14.32, 14.3], [1.06, 8.26, 3.34], [12.88, 5.88, 7.74], [12.86, 1.94, 10.8], [12.57, 10.89, 5.7], [6.13, 2.54, 12.99], [1.38, 10.08, 7.4], [9.09, 6.33, 7.69], [9.07, 12.96, 6.18], [6.25, 8.14, 13.74], [10.44, 11.69, 3.05], [3.37, 6.77, 10.2], [1.59, 1.33, 9.19], [8.28, 7.93, 11.21], [4.69, 10.34, 8.99], [4.76, 3.95, 8.82], [4.17, 11.99, 11.83], [6.38, 1.49, 6.04], [4.26, 7.43, 1.81], [9.41, 3.65, 4.9], [3.84, 8.12, 5.63], [13.46, 3.33, 2.06], [13.89, 8.61, 14.32], [6.11, 5.54, 5.64], [10.86, 5.72, 2.16], [10.38, 7.7, 6.03], [10.21, 5.3, 12.91], [7.11, 12.33, 2.81]], "Se": [[12.74, 5.19, 0.7], [1.55, 5.39, 9.33], [9.95, 0.17, 9.58], [12.27, 12.77, 4.25], [12.82, 1.69, 5.04], [2.05, 14.1, 5.58], [9.12, 6.09, 0.55], [5.43, 12.48, 9.84], [10.64, 10.43, 8.46], [0.16, 10.56, 12.96], [0.04, 3.37, 5.62], [0.53, 4.6, 3.57], [9.15, 13.72, 2.93], [8.91, 7.25, 4.11], [7.82, 2.45, 0.31], [11.3, 1.12, 13.82], [6.65, 2.52, 9.52], [6.68, 13.43, 6.21], [2.89, 10.3, 10.62], [6.55, 0.27, 12.21], [10.4, 3.39, 2.74], [11.41, 7.4, 12.26], [14.22, 9.93, 1.97], [7.9, 10.52, 1.41], [10.51, 2.29, 10.57], [4.04, 2.0, 14.18], [5.24, 6.03, 0.01], [1.9, 6.79, 1.6], [1.79, 5.29, 13.13], [12.0, 5.99, 5.52], [13.66, 1.73, 8.46], [4.44, 9.39, 0.38], [3.85, 5.81, 4.82], [0.03, 8.11, 10.11], [5.89, 8.39, 11.36], [13.08, 8.31, 8.06], [13.27, 10.1, 11.05], [3.99, 1.9, 3.58], [5.85, 13.72, 1.35], [3.53, 11.09, 6.97], [4.64, 4.89, 11.04], [7.34, 11.3, 13.53], [10.44, 13.04, 12.88], [1.77, 7.76, 6.73], [12.16, 0.28, 1.43], [9.16, 10.89, 12.19], [5.75, 5.99, 8.01], [13.1, 4.3, 11.2], [10.88, 5.52, 9.04], [7.93, 2.5, 7.59], [4.05, 3.37, 1.76], [10.86, 2.12, 6.21], [8.36, 8.37, 8.81], [2.44, 13.7, 11.95], [1.14, 13.45, 10.03], [6.88, 7.82, 5.18], [9.17, 10.86, 4.98], [8.25, 5.5, 11.49], [8.75, 11.89, 8.34], [2.92, 1.26, 7.17], [11.48, 8.71, 14.2], [0.6, 11.0, 5.3], [2.2, 7.42, 12.23], [12.42, 11.93, 7.85], [0.16, 0.18, 0.59], [3.15, 9.44, 3.69], [0.71, 2.52, 0.35], [1.66, 13.63, 2.21], [7.58, 2.24, 4.09], [11.47, 13.21, 10.81]]}}, "density": {"method": "The volume that VASP's r²SCAN+rVV10 gave after the learned potential's quench.", "known_error": "It was about 4% under the measured density in 32 chalcogenide glasses and films.", "g_per_cm3": 4.39}, "thermal_conductivity": {"method": "Calculated by the harmonic theory of Allen and Feldman, in r²SCAN+rVV10 without spin, by our plane-wave PAW DFT code. That relaxed the cell's atoms again at its volume, to 0.003 eV/Å, and found its force constants by perturbation theory, at 300 eV and Γ. They were interpolated to 4×4×4 wavevectors, with the long-ranged forces of the Born charges. A mode's diffusivity sums its couplings to the others by the heat flux, and we gave that sum's delta function a Gaussian's standard deviation of 0.37 meV, which is four spacings of the lower half of the modes. The modes have Bose–Einstein statistics, and the structure is frozen at every temperature. Anharmonicity, the long free paths of sound waves, any electrons' heat and a film's interfaces are left out.", "known_error": "It usually reads low, and it failed its check on changes. For about 35 chalcogenide glasses and films at room temperature, it gave a median of about 0.75 of the measured value, and 0.6 to 1.15 for eight in ten. Most bulk selenides read about 0.7, as did Ge₂Sb₂Te₅, the best-measured film, while one laboratory's films and two Te-rich glasses mostly read high. It followed the changes among bulk Ge–Ga–Se glasses, but among like tellurides it did worse than assuming none. Other temperatures are unchecked, and many such glasses soften or crystallise below 600 K.", "at_300_k_w_per_m_k": 0.138, "along_x_y_and_z_at_300_k_w_per_m_k": [0.151, 0.112, 0.151], "by_temperature_w_per_m_k": {"100 K": 0.124, "150 K": 0.132, "200 K": 0.135, "250 K": 0.137, "300 K": 0.138, "400 K": 0.139, "500 K": 0.14, "600 K": 0.14}}, "dielectric_response": {"method": "Perturbation theory in r²SCAN+rVV10 by our DFT code, on one shifted k-point, with the ions' part from the harmonic modes at Γ. One soft mode can dominate that part in a cell.", "known_error": "These weren't checked against measurements, and defect levels in a quenched cell's gap can inflate them. In 99 chalcogenide cells the electronic constant was a median 6% above that of a method in VASP, and the static one 9%.", "electronic_dielectric_constant": 8.17, "static_dielectric_constant": 11.5, "mean_born_charges_e": {"As": 1.72, "Se": -0.74}}, "run_times": ["r²SCAN+rVV10 relaxation, perturbation theory with a field and Allen–Feldman sums in our DFT code (100 atoms): 1,266 s on 16 vCPUs (AMD EPYC)."]}